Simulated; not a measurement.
{"material": "amorphous In₄₉Sn₃₉Si₁₂ oxide", "nominal_atomic_percent": {"In": 17.79, "O": 63.7, "Si": 4.36, "Sn": 14.16}, "how_its_cells_were_made": "The learned potential PET-MAD-S 1.6 cooled 6 melts of about 101 atoms (starting temperature 3600 to 4000 K) at 78 to 87 K/ps, with its pressure corrected to DFT's, to 45% of their starting temperature, and then to 300 K in a few ps. VASP, in r²SCAN+rVV10 without spin, then relaxed each glass's atoms and volume at 0 K. Springs kept the hot anions from pairing. So fast a quench leaves more disorder than a real glass has, and the composition may really crystallise or unmix.", "cell": "Number 6 of 6. One cell's values scatter about the glass's.", "atoms_in_the_cell": {"In": 18, "O": 65, "Si": 4, "Sn": 15}, "structure": {"method": "A learned potential's quench, last relaxed in r²SCAN+rVV10 by our DFT code.", "cubic_cell_side_angstrom": 10.996, "positions_angstrom": {"In": [[5.67, 5.21, 7.23], [7.52, 3.33, 9.8], [6.17, 0.32, 9.38], [7.52, 9.27, 5.07], [9.13, 6.75, 3.81], [0.04, 9.49, 3.61], [10.49, 7.16, 6.54], [2.83, 10.81, 8.62], [9.23, 4.09, 7.12], [0.74, 1.13, 6.23], [1.99, 6.11, 8.21], [1.58, 8.03, 0.54], [9.92, 6.17, 9.96], [9.33, 0.67, 8.95], [2.68, 4.76, 0.71], [0.62, 2.07, 3.11], [3.71, 2.21, 5.43], [9.47, 4.03, 1.87]], "O": [[5.17, 10.82, 0.11], [0.14, 0.42, 4.3], [1.83, 1.33, 1.68], [9.06, 6.79, 8.04], [4.69, 3.32, 6.87], [2.29, 6.61, 1.93], [5.27, 2.32, 9.62], [0.07, 3.18, 6.42], [4.76, 10.37, 8.17], [7.41, 0.83, 7.75], [2.03, 3.08, 4.52], [0.59, 7.8, 8.19], [2.62, 1.7, 7.53], [1.08, 10.36, 7.51], [6.18, 1.56, 1.7], [1.19, 9.62, 9.95], [9.44, 2.8, 8.73], [9.65, 1.95, 1.82], [5.67, 5.4, 2.63], [2.7, 0.64, 10.49], [1.18, 9.67, 1.77], [7.84, 1.32, 10.39], [10.46, 7.77, 0.11], [2.82, 0.34, 5.12], [3.35, 8.02, 8.25], [5.03, 6.89, 6.16], [9.66, 5.47, 5.53], [3.95, 3.14, 1.52], [3.35, 6.05, 4.24], [6.52, 4.91, 5.29], [0.11, 1.34, 9.98], [9.38, 4.27, 10.75], [7.64, 3.46, 3.34], [7.18, 7.44, 4.28], [9.76, 8.51, 5.17], [1.29, 5.97, 6.32], [0.69, 4.03, 0.92], [9.7, 0.8, 6.77], [5.89, 7.35, 8.73], [4.67, 8.3, 3.14], [9.75, 9.61, 8.65], [7.1, 8.95, 7.11], [9.7, 10.58, 0.62], [8.0, 6.87, 10.48], [5.47, 2.69, 4.3], [9.52, 8.47, 2.64], [2.27, 6.44, 10.29], [5.11, 9.57, 5.44], [0.62, 6.28, 3.86], [4.91, 5.69, 0.11], [7.86, 2.67, 5.9], [7.38, 4.54, 8.16], [4.16, 10.75, 2.47], [7.7, 0.25, 5.01], [3.87, 8.49, 0.28], [7.36, 10.12, 1.97], [10.56, 3.73, 3.6], [0.18, 4.99, 8.78], [2.29, 3.51, 9.91], [2.01, 8.46, 4.06], [6.74, 7.92, 1.34], [7.52, 9.55, 10.13], [6.97, 4.02, 0.69], [3.94, 5.22, 8.51], [8.57, 5.88, 2.04]], "Si": [[2.13, 6.84, 3.54], [0.33, 9.33, 8.57], [6.9, 3.42, 4.78], [8.16, 1.06, 6.32]], "Sn": [[8.69, 8.76, 0.83], [3.73, 3.09, 8.62], [3.91, 1.17, 0.99], [5.05, 8.61, 7.21], [5.33, 6.6, 4.19], [5.83, 3.39, 2.28], [0.16, 3.36, 10.03], [4.23, 7.08, 9.89], [3.61, 9.79, 4.15], [5.35, 9.34, 1.46], [0.79, 0.12, 0.42], [0.65, 4.54, 5.06], [7.8, 8.12, 8.78], [8.08, 0.85, 1.36], [6.78, 6.0, 0.95]]}}, "density": {"method": "The volume that VASP's r²SCAN+rVV10 gave after the learned potential's quench.", "known_error": "It was 4% from the measured density (root mean square) in 45 oxide glasses and dense films.", "g_per_cm3": 6.24}, "thermal_conductivity": {"method": "Calculated by the harmonic theory of Allen and Feldman, in r²SCAN+rVV10 without spin, by our plane-wave PAW DFT code. That relaxed the cell's atoms again at its volume, to 0.003 eV/Å, and found its force constants by perturbation theory, at 500 eV and Γ. They were interpolated to 4×4×4 wavevectors, with the long-ranged forces of the Born charges. A mode's diffusivity sums its couplings to the others by the heat flux, and we gave that sum's delta function a Gaussian's standard deviation of 1.1 meV, which is four spacings of the lower half of the modes. The modes have Bose–Einstein statistics, and the structure is frozen at every temperature. Anharmonicity, the long free paths of sound waves, any electrons' heat and a film's interfaces are left out.", "known_error": "It usually reads low, and it failed its check on films. For about 55 bulk oxide glasses at room temperature, it gave a median 0.8 of the measured value, and 0.65 to 1.1 for eight in ten. About a quarter of those were measured as diffusivities, which we multiplied by our own heat capacities. For 19 oxide and nitride films the median was 0.8 too, but that range was 0.5 to 1.6, and it predicted the changes between one laboratory's films no better than assuming none. In–Zn and In–Ga–Zn oxides read 0.45 to 0.75, and no oxide of Hf or Zr could be checked. Other temperatures are nearly unchecked, and the cold values can be much lower still, as Si₃N₄'s was at 100 K.", "at_300_k_w_per_m_k": 0.734, "along_x_y_and_z_at_300_k_w_per_m_k": [0.715, 0.763, 0.723], "by_temperature_w_per_m_k": {"100 K": 0.418, "150 K": 0.547, "200 K": 0.633, "250 K": 0.693, "300 K": 0.734, "400 K": 0.784, "500 K": 0.811, "600 K": 0.827}}, "dielectric_response": {"method": "Perturbation theory in r²SCAN+rVV10 by our DFT code, on a shifted 2×2×2 mesh, with the ions' part from the harmonic modes at Γ. One soft mode can dominate that part in a cell.", "known_error": "These weren't themselves checked against measurements. In 356 oxide cells both constants were a median 2% above those of a method in VASP, whose static constant erred by about 25% against measured oxides. That one was 1.6 to 1.8 times too high for five of nine films with much La or Zr, and only 0.4 to 0.6 of the four highest measured constants, those of Nb₂O₅, SrTa₂O₆, LaLuO₃ and a bismuth borate.", "electronic_dielectric_constant": 4.12, "static_dielectric_constant": 16.8, "mean_born_charges_e": {"In": 3.33, "O": -2.06, "Si": 3.35, "Sn": 4.04}}, "run_times": ["r²SCAN+rVV10 relaxation, perturbation theory with a field and Allen–Feldman sums in our DFT code (102 atoms): 672 s on 16 vCPUs (AMD EPYC)."]}